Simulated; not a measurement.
{"material": "amorphous Sb₁₇Te₆₇Se₁₆", "family": "selector and phase-change alloys", "design": {"base": "Te", "second": "Sb", "second_percent": 17, "third": "Se", "third_percent": 16, "fourth": null, "fourth_percent": 0}, "nominal_atomic_percent": {"Sb": 17.0, "Se": 16.0, "Te": 67.0}, "method": "One cell of this glass, which learned potentials quenched from the melt and DFT then relaxed. One cell's values scatter about the glass's. The melts were cooled under a load, which was chosen to bring six trial glasses near their measured densities. So fast a quench leaves more disorder than a real glass has, and the composition may really crystallise or unmix. VASP then calculated the cells in r²SCAN+rVV10 at one k-point, without spin. A cell counts as relaxed if no force is over 0.15 eV/Å. A learned potential proposes how the ions follow a strain or a field, and directions in which it slides are pinned. That can leave one cell's modulus a fifth too high. The moduli are Voigt's averages, an upper bound. Neighbours are counted within 0.4 Å of the sum of their covalent radii but not across four-membered rings, and their means are over the atoms. The mean bond length averages each kind of bond's median. The formation energy is from the elements' crystals and molecules, whose runs had their own cutoff and k-meshes, with no correction. The electrons' responses are plain r²SCAN's. The spectrum is of independent electrons on a finer mesh, with the empty bands raised by HSE06's shift. Tauc's line is fitted where α is 100,000 to 400,000 per cm. The index is at 1550 nm, from that spectrum alone. The index leaves out the defects' absorption, below the Tauc gap or under 0.25 eV in r²SCAN. A nearly gapless cell's index can be a fifth from the others'.", "check_against_measurements": {"summary": "Against measurements on chalcogenide films and glasses, this method's mean error, and its root-mean-square error in a change, were: density 3% low and 4% (32 cases, and 1 with no value); Young's modulus 14% low and 20% (32 cases); index 7% high and 11% (18 cases); dielectric constant κ 4% high and 24% (8 cases, and 2 with no value); Tauc gap 22% low and 29% (27 cases). Over amorphous materials of all sorts, they were 1% high and 2% for 50 bond lengths, and 1% high and 13% for 53 coordination numbers. Between like materials the Tauc gap did no better than predicting no change. There were too few cases to judge dielectric constant κ. No formation energy or thermal conductivity was compared.", "properties": {"density": {"bar": "met", "least_change_taken_as_resolved": "10%"}, "Young's modulus": {"bar": "missed, with an error in a change of 20%, against a bar of 13% and 44% for predicting no change", "least_change_taken_as_resolved": "22%"}, "refractive index": {"bar": "missed, with an error in a change of 11%, against a bar of 3.5% and 22% for predicting no change", "least_change_taken_as_resolved": "13%"}, "mean bond length": {"bar": "missed, with an error in a change of 2.7% among films, against a bar of 2% and 22% for predicting no change", "least_change_taken_as_resolved": "4%"}, "mean coordination number": {"bar": "missed, with an error in a change of 13% (15% among films), against a bar of 10% and 69% for predicting no change", "least_change_taken_as_resolved": "17%"}}, "failed": {"Tauc gap, between like materials": "an error in a change of 29%, against a bar of 9% and 24% for predicting no change"}}, "atoms_in_the_cell": {"Sb": 18, "Se": 16, "Te": 69}, "density_g_per_cm3": 5.586, "youngs_modulus_gpa": 18.813, "mean_coordination": 2.33, "mean_bond_length_angstrom": 2.787, "formation_energy_ev_per_atom": 0.035, "bulk_modulus_gpa": 16.029, "shear_modulus_gpa": 7.211, "failures": [], "structure_from_the_learned_potential": {"cubic_cell_side_angstrom": 15.153, "positions_angstrom": {"Sb": [[4.951, 13.058, 2.931], [9.435, 12.554, 10.308], [4.458, 3.183, 12.343], [3.603, 0.579, 15.045], [0.797, 13.287, 2.256], [10.447, 8.195, 11.907], [7.516, 2.1, 14.464], [7.249, 10.577, 0.783], [13.289, 9.606, 5.52], [0.384, 6.512, 1.584], [12.854, 14.905, 8.554], [15.103, 6.206, 6.341], [12.07, 6.831, 8.506], [6.826, 5.754, 14.298], [9.43, 6.975, 2.181], [12.776, 10.975, 11.545], [1.862, 8.947, 13.997], [6.766, 2.366, 6.404]], "Se": [[2.314, 4.867, 0.937], [13.409, 1.513, 6.612], [8.575, 4.386, 0.41], [7.127, 2.942, 12.012], [13.93, 14.342, 0.047], [14.925, 7.43, 14.388], [3.724, 0.66, 12.288], [13.351, 4.768, 7.598], [11.952, 7.108, 1.133], [11.872, 13.362, 11.09], [10.428, 14.413, 7.53], [14.061, 8.457, 7.984], [13.496, 7.193, 4.429], [11.062, 9.785, 9.918], [5.609, 10.325, 2.723], [4.874, 3.115, 14.974]], "Te": [[9.303, 9.783, 3.015], [10.608, 9.367, 6.388], [8.738, 11.137, 12.681], [5.714, 8.364, 12.261], [4.521, 1.02, 2.893], [0.213, 10.24, 2.819], [10.887, 13.622, 4.416], [11.895, 4.72, 12.693], [6.391, 11.182, 10.025], [3.142, 12.744, 0.67], [4.936, 10.398, 13.917], [1.324, 0.941, 2.755], [8.124, 11.771, 6.716], [4.661, 0.232, 8.875], [10.307, 1.145, 13.732], [7.733, 7.954, 8.641], [14.03, 12.511, 7.13], [10.648, 0.776, 1.298], [13.791, 2.932, 11.171], [7.36, 1.228, 2.781], [12.799, 3.702, 3.562], [8.192, 14.993, 11.092], [10.672, 6.715, 5.425], [7.357, 13.631, 1.228], [7.68, 13.691, 4.759], [1.787, 8.702, 11.102], [2.317, 8.595, 2.071], [11.27, 12.929, 1.729], [6.046, 14.443, 14.049], [1.709, 5.487, 8.925], [1.208, 4.288, 12.263], [5.886, 4.249, 8.363], [13.48, 1.233, 1.813], [3.41, 4.591, 5.235], [9.967, 3.375, 8.358], [15.089, 11.145, 14.266], [0.836, 3.22, 14.773], [2.264, 10.645, 5.584], [8.47, 7.985, 14.812], [0.429, 0.874, 9.941], [4.222, 12.167, 11.382], [4.359, 11.021, 7.466], [0.713, 12.831, 12.219], [7.415, 15.02, 8.443], [13.753, 13.747, 4.708], [0.561, 10.823, 9.651], [6.819, 3.976, 3.877], [6.485, 6.993, 3.425], [3.292, 7.322, 5.448], [8.077, 6.135, 6.586], [0.727, 1.742, 7.321], [3.271, 7.642, 8.304], [8.829, 6.218, 10.664], [11.246, 10.872, 13.947], [10.206, 1.622, 6.072], [4.391, 0.863, 6.048], [3.446, 3.205, 9.133], [4.977, 6.65, 1.174], [0.739, 4.026, 4.581], [9.883, 3.822, 4.021], [13.039, 6.863, 11.369], [2.522, 12.801, 9.104], [3.565, 6.586, 12.667], [12.044, 10.16, 2.484], [2.322, 13.297, 4.724], [0.675, 0.133, 13.737], [12.527, 4.655, 0.865], [6.546, 9.623, 6.13], [11.262, 1.798, 10.237]]}}, "structure_relaxed_by_dft": {"cubic_cell_side_angstrom": 15.389, "positions_angstrom": {"Sb": [[5.064, 13.51, 2.73], [9.623, 12.646, 10.389], [4.801, 3.39, 12.327], [2.939, 1.036, 0.024], [0.923, 13.825, 2.379], [10.739, 7.967, 12.311], [7.8, 2.109, 14.41], [6.889, 11.027, 0.44], [13.331, 9.716, 5.283], [0.155, 6.483, 1.751], [12.945, 14.606, 8.551], [15.26, 6.556, 6.526], [12.107, 6.588, 8.615], [6.586, 6.033, 14.752], [9.455, 6.879, 2.13], [12.907, 10.775, 11.472], [1.542, 9.129, 14.48], [6.945, 2.519, 6.584]], "Se": [[2.404, 5.328, 1.002], [14.075, 0.938, 6.113], [8.398, 4.868, 0.739], [7.385, 2.825, 11.956], [14.437, 14.505, 0.246], [14.847, 7.709, 14.906], [3.828, 1.009, 12.691], [13.666, 4.792, 7.561], [11.778, 6.984, 0.692], [12.199, 13.308, 10.889], [10.625, 14.209, 7.518], [13.703, 8.557, 8.093], [13.518, 7.223, 4.521], [10.848, 9.658, 10.298], [5.435, 10.844, 2.555], [5.164, 3.777, 14.942]], "Te": [[9.444, 9.858, 3.649], [10.377, 9.457, 6.242], [9.171, 11.876, 13.128], [6.209, 8.845, 11.939], [4.955, 1.512, 2.886], [15.276, 10.55, 2.802], [10.98, 13.737, 4.5], [11.747, 4.516, 12.865], [6.416, 11.192, 10.318], [3.17, 13.357, 0.566], [4.886, 9.975, 14.045], [1.365, 1.216, 2.706], [8.139, 11.957, 6.88], [4.671, 0.172, 8.731], [10.512, 1.065, 13.817], [7.959, 7.877, 9.129], [14.632, 12.499, 7.37], [10.94, 0.463, 1.113], [13.975, 2.616, 11.01], [7.698, 1.267, 2.617], [13.233, 3.876, 3.308], [8.435, 15.164, 10.989], [10.722, 6.65, 5.725], [7.742, 14.186, 1.143], [8.056, 13.799, 4.808], [1.785, 8.725, 11.669], [1.767, 8.53, 2.862], [11.712, 12.875, 1.858], [6.124, 15.129, 14.37], [1.615, 5.333, 9.11], [1.386, 4.476, 12.511], [5.746, 4.266, 8.472], [13.607, 1.32, 1.82], [3.487, 4.82, 5.442], [10.198, 3.288, 8.494], [15.181, 11.417, 14.425], [1.073, 3.511, 15.184], [2.567, 10.895, 5.463], [8.758, 8.856, 0.187], [0.379, 0.754, 9.93], [4.434, 12.757, 11.356], [4.391, 10.887, 7.551], [0.638, 12.993, 12.328], [7.415, 15.292, 8.403], [14.137, 13.995, 4.951], [0.567, 11.129, 9.982], [7.227, 4.361, 4.341], [6.537, 7.108, 3.588], [3.733, 7.402, 6.28], [8.046, 6.095, 6.802], [0.927, 1.558, 7.303], [3.697, 7.08, 9.086], [9.003, 6.105, 11.036], [11.784, 11.417, 13.987], [10.575, 1.694, 6.181], [4.778, 0.883, 5.734], [3.368, 2.907, 9.21], [4.984, 7.328, 1.403], [0.815, 4.45, 4.731], [10.615, 3.687, 4.187], [13.174, 6.615, 11.63], [2.585, 13.051, 9.28], [3.217, 6.543, 12.788], [12.099, 10.046, 2.612], [2.737, 13.585, 4.817], [0.547, 0.285, 13.942], [12.413, 4.574, 0.278], [6.616, 9.714, 6.312], [11.427, 1.614, 10.368]]}}, "run_times": ["melt and quench on a learned NEP in LAMMPS, and an anneal on PET-MAD-S 1.6, 6 runs (97 to 103 atoms): 995 to 1,483 s each on 4 vCPUs (AMD EPYC).", "r²SCAN+rVV10 relaxation in VASP, 6 runs (97 to 103 atoms): 909 to 2,888 s each on 16 vCPUs (AMD EPYC, Intel Xeon).", "a step, with no result, 4 runs: 85 to 154 s each on 16 vCPUs (AMD EPYC, Intel Xeon).", "r²SCAN+rVV10 elastic constants in VASP, 6 runs (97 to 103 atoms): 1,131 to 2,012 s each on 16 vCPUs (AMD EPYC, Intel Xeon).", "HSE06 levels in VASP, 4 runs (97 to 103 atoms): 193 to 349 s each on 16 vCPUs (AMD EPYC, Intel Xeon).", "r²SCAN optical spectrum in VASP, 4 runs (97 to 103 atoms): 434 to 810 s each on 16 vCPUs (AMD EPYC, Intel Xeon)."]}